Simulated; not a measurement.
{"material": "amorphous Si₈₀B₂₀ oxide", "nominal_atomic_percent": {"B": 6.9, "O": 65.52, "Si": 27.59}, "how_its_cells_were_made": "The learned potential PET-MAD-S 1.6 cooled 6 melts of about 100 atoms (starting temperature 4300 to 4500 K) at 120 K/ps, with its pressure corrected to DFT's, to 45% of their starting temperature, and then to 300 K in a few ps. VASP, in r²SCAN+rVV10 without spin, then relaxed each glass's atoms and volume at 0 K. Springs kept the hot anions from pairing. So fast a quench leaves more disorder than a real glass has, and the composition may really crystallise or unmix.", "caution": "Some of these results are doubtful; see the notes after them.", "cell": "Number 3 of 6. One cell's values scatter about the glass's.", "atoms_in_the_cell": {"B": 6, "O": 65, "Si": 28}, "structure": {"method": "A learned potential's quench, last relaxed in r²SCAN+rVV10 by our DFT code.", "cubic_cell_side_angstrom": 11.225, "positions_angstrom": {"B": [[8.55, 8.08, 3.52], [0.58, 5.75, 1.07], [5.19, 3.52, 8.84], [3.07, 1.16, 0.25], [8.77, 1.22, 2.34], [0.16, 7.35, 5.4]], "O": [[9.73, 10.55, 10.33], [4.13, 4.16, 0.89], [8.77, 2.58, 2.33], [0.26, 8.65, 1.76], [6.94, 5.16, 6.86], [1.7, 1.63, 8.54], [7.85, 1.07, 9.94], [1.98, 3.01, 4.52], [11.21, 10.67, 3.31], [2.57, 8.57, 0.66], [10.2, 1.12, 7.75], [3.65, 8.29, 6.47], [3.38, 6.18, 10.86], [6.13, 0.73, 6.84], [8.86, 0.56, 3.53], [4.83, 4.8, 9.15], [3.94, 6.17, 2.55], [2.85, 0.69, 3.49], [10.1, 10.75, 5.65], [0.64, 6.73, 0.11], [10.19, 6.69, 5.53], [6.12, 9.31, 6.37], [0.18, 8.24, 4.38], [5.72, 5.21, 4.37], [6.3, 2.9, 1.69], [8.71, 0.52, 1.18], [8.71, 6.87, 0.24], [10.74, 9.83, 7.99], [9.09, 7.15, 2.8], [4.82, 9.18, 10.85], [4.94, 3.02, 7.61], [6.52, 2.98, 5.49], [1.21, 7.11, 6.24], [2.25, 9.35, 3.41], [4.21, 1.54, 0.9], [7.96, 5.01, 1.88], [2.35, 4.16, 9.52], [8.32, 4.87, 4.71], [2.11, 2.09, 11.14], [9.53, 4.68, 7.01], [4.18, 2.93, 3.16], [8.1, 3.4, 11.08], [6.03, 10.18, 8.79], [8.08, 8.99, 4.18], [0.5, 2.97, 6.7], [4.25, 10.13, 2.03], [10.95, 1.73, 4.51], [7.27, 10.03, 11.13], [10.92, 4.35, 4.7], [10.57, 5.39, 1.56], [5.83, 2.76, 9.79], [4.37, 10.19, 4.7], [2.9, 11.06, 11.18], [0.0, 3.0, 9.43], [3.38, 5.99, 5.29], [8.25, 5.77, 9.1], [4.12, 1.79, 5.52], [6.84, 7.83, 9.81], [9.45, 8.09, 9.33], [5.11, 7.73, 4.37], [7.97, 3.26, 8.45], [0.57, 9.04, 10.27], [2.95, 6.3, 8.07], [1.74, 5.2, 1.53], [8.24, 10.53, 7.46]], "Si": [[0.2, 2.12, 8.03], [3.36, 5.42, 9.39], [9.79, 10.88, 7.2], [6.24, 9.31, 10.12], [10.26, 0.31, 4.27], [8.3, 7.14, 9.93], [3.45, 10.42, 3.41], [3.31, 5.51, 1.16], [8.4, 11.17, 10.96], [3.66, 9.75, 0.56], [4.49, 6.25, 4.1], [1.02, 8.27, 0.38], [10.43, 9.36, 9.49], [5.45, 2.11, 6.37], [4.71, 2.88, 1.65], [6.63, 10.51, 7.33], [7.78, 3.48, 1.43], [9.74, 5.15, 5.47], [8.16, 4.75, 7.87], [3.27, 2.1, 4.19], [0.49, 3.0, 5.1], [2.8, 6.9, 6.54], [9.1, 6.09, 1.57], [4.84, 8.87, 5.5], [0.66, 9.22, 3.22], [7.45, 2.61, 9.83], [6.84, 4.57, 5.33], [1.62, 2.74, 9.76]]}}, "density": {"method": "The volume that VASP's r²SCAN+rVV10 gave after the learned potential's quench.", "known_error": "It was 4% from the measured density (root mean square) in 45 oxide glasses and dense films.", "g_per_cm3": 2.22}, "thermal_conductivity": {"method": "Calculated by the harmonic theory of Allen and Feldman, in r²SCAN+rVV10 without spin, by our plane-wave PAW DFT code. That relaxed the cell's atoms again at its volume, to 0.003 eV/Å, and found its force constants by perturbation theory, at 500 eV and Γ. They were interpolated to 4×4×4 wavevectors, with the long-ranged forces of the Born charges. A mode's diffusivity sums its couplings to the others by the heat flux, and we gave that sum's delta function a Gaussian's standard deviation of 1.6 meV, which is four spacings of the lower half of the modes. The modes have Bose–Einstein statistics, and the structure is frozen at every temperature. Anharmonicity, the long free paths of sound waves, any electrons' heat and a film's interfaces are left out.", "known_error": "It usually reads low, and it failed its check on films. For about 55 bulk oxide glasses at room temperature, it gave a median 0.8 of the measured value, and 0.65 to 1.1 for eight in ten. About a quarter of those were measured as diffusivities, which we multiplied by our own heat capacities. For 19 oxide and nitride films the median was 0.8 too, but that range was 0.5 to 1.6, and it predicted the changes between one laboratory's films no better than assuming none. In–Zn and In–Ga–Zn oxides read 0.45 to 0.75, and no oxide of Hf or Zr could be checked. Other temperatures are nearly unchecked, and the cold values can be much lower still, as Si₃N₄'s was at 100 K.", "at_300_k_w_per_m_k": 0.914, "along_x_y_and_z_at_300_k_w_per_m_k": [0.92, 0.917, 0.904], "by_temperature_w_per_m_k": {"100 K": 0.467, "150 K": 0.638, "200 K": 0.758, "250 K": 0.847, "300 K": 0.914, "400 K": 1.01, "500 K": 1.07, "600 K": 1.11}}, "dielectric_response": {"method": "Perturbation theory in r²SCAN+rVV10 by our DFT code, on a shifted 2×2×2 mesh, with the ions' part from the harmonic modes at Γ. One soft mode can dominate that part in a cell.", "known_error": "These weren't themselves checked against measurements. In 356 oxide cells both constants were a median 2% above those of a method in VASP, whose static constant erred by about 25% against measured oxides. That one was 1.6 to 1.8 times too high for five of nine films with much La or Zr, and only 0.4 to 0.6 of the four highest measured constants, those of Nb₂O₅, SrTa₂O₆, LaLuO₃ and a bismuth borate.", "electronic_dielectric_constant": 2.18, "static_dielectric_constant": 3.85, "mean_born_charges_e": {"B": 2.13, "O": -1.6, "Si": 3.26}}, "notes_on_the_results": {"caution": ["In this cell, as last relaxed in r²SCAN+rVV10 by our DFT code, boron has only two neighbours within 2 Å at 1 of 6 sites. The learned potential's fast quench often leaves such atoms, which a real glass needn't have. In r²SCAN+rVV10, cells with them typically have a harmonic mode at 1,800 to 2,100 cm⁻¹, which cells without them lack."]}, "run_times": ["r²SCAN+rVV10 relaxation, perturbation theory with a field and Allen–Feldman sums in our DFT code (99 atoms): 404 s on 16 vCPUs (AMD EPYC)."]}